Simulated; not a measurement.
{"formula": "PaHTeS", "space_group": "R3m", "property": "refractive index and optical absorption", "method": {"name": "r²SCAN+rVV10 by independent particles, moved to HSE06's gap, without excitons, local fields, phonons or spin–orbit coupling", "program": "dft", "known_error": "In our tests on 54 crystals with direct gaps over 1.2 eV, it missed the refractive index measured below the gap by 3% on average, while Abbe numbers were about a quarter too high, and absorption near the edge was often only half the measured."}, "notes": ["The onsets share the error of HSE06's gap. In our three tests on gaps that end in an empty f level, HSE06 without spin–orbit coupling lay 0 to 1.1 eV above the measured optical gap.", "Coordinates of k are in the reciprocal axes of the conventional cell.", "The remaining notes are on the crystal's structure and ground state.", "Few compounds of Pa have been made, so a missing competing phase is likelier than usual.", "Without spin–orbit coupling, a narrow gap in r²SCAN+rVV10 of a compound of Sb, Te, Hg or Tl can be too wide as well as too narrow.", "With spin–orbit coupling a gap in r²SCAN+rVV10 is usually too narrow, so it needn't be nearer the real one than the gap without."], "caution": "Some of these results are doubtful; see the notes after them.", "values": {"refractive_index_at_long_wavelengths": 3.18, "electronic_permittivity": 10.1, "refractive_index_at_589_nm": 4.49, "refractive_index_at_589_nm_by_polarisation": {"across c": 4.66, "along c": 4.12}, "birefringence_at_long_wavelengths": 0.253, "birefringence_at_589_nm": 0.545, "abbe_number": null, "onset_of_direct_absorption_at_1_per_μm_eV": 2.06, "onset_above_band_gap_eV": 0.4, "onset_of_direct_absorption_at_10_per_μm_eV": 2.19, "direct_absorption_at_589_nm_per_μm": 3.2, "efficiency_of_an_ideal_solar_cell_0.5_μm_thick_by_direct_absorption_percent": 16.4}, "structure": {"cell": {"a": 3.907, "c": 20.263}, "sites": [["Pa", "3a", 0, 0, 0], ["H", "3a", 0, 0, 0.3394], ["Te", "3a", 0, 0, 0.7694], ["S", "3a", 0, 0, 0.5911]], "relaxed_in": "r²SCAN+rVV10", "starting_structure": "a calculated one from the Alexandria database"}, "ground_state": {"method": "r²SCAN+rVV10", "program": "dft", "energy_above_hull_meV_per_atom": 0, "magnetic_order": "none"}, "notes_on_the_results": {"notes": ["Every transition is moved up by 0.68 eV, which makes the least direct gap 2.05 eV, as in HSE06. The band gap in HSE06 is 1.65 eV, and without phonons nothing is absorbed between the two.", "The transition across r²SCAN+rVV10's least direct gap, at a point near k = (0.15, 0.15, 0), is weak: its Kane energy 2|p|²/m is 0.07 eV, as a mean over polarisations (0.00 across c and 0.21 along c). No transition at that point up to 3.0 eV higher has a mean Kane energy of 1 eV.", "The polarisations' onsets lie close together: their spread, from where one reaches 1 per μm to where all do, is 0.04 eV.", "Up to 9 eV, the mean ε₂, smoothed by 0.1 eV, has peaks of 19 at 2.7 eV, 6.1 at 4.1 eV and 11 at 7.0 eV.", "Light of 589 nm lies above the direct gap, so the index there is the real part of a complex one, which we haven't tested and which can change fast with the wavelength. The mean index rises by 0.7137 from 656 to 486 nm, for an Abbe number of 4.9, which doesn't count, since the crystal absorbs at or near those wavelengths.", "Sunlight (AM1.5G) offers 23.9 mA/cm² above the band gap of 1.65 eV, of which a film 500 nm thick on a mirror, with no reflection at its front, absorbs 13.3 by direct transitions. With only the radiative loss of a perfect absorber with that gap, a film's efficiency would be 16.4%. With so indirect a gap a real film also absorbs with a phonon's help, as silicon does, and could be far more efficient.", "Local fields would lower the index and the absorption most for light polarised perpendicular to its layers. In our tests on four layered semiconductors, that index less the one within the layers was 0.2 to 0.6 too high, so a large birefringence may be half the real one, and a small one many times too small or of the wrong sign. If p, d or f levels of Pa and Te form a band edge, spin–orbit coupling mixes them, which can brighten a weak or forbidden transition, though not one that parity forbids. r²SCAN+rVV10 misplaces the f levels of Pa, so the transitions from or to them are unreliable.", "Spin–orbit coupling, which is left out, narrows the least direct gap by 0.37 eV, and may move the onsets by as much. The absorption at 589 nm could then be much stronger. A solar cell's efficiency could be far from this one."]}, "run_times": {"this_property": ["HSE06 single point with band energies (4 atoms, 196 k-points, bands at 6 k-points): 80 s on 16 vCPUs (Intel Xeon).", "r²SCAN+rVV10 single point with independent-particle optics (4 atoms, 196 k-points, 48 bands, k·p interpolation between the k-points): 22 s on 4 vCPUs (AMD EPYC).", "r²SCAN+rVV10 single point with independent-particle optics (4 atoms, 196 k-points, 1 k-point for the optics, 19 empty bands): 14 s on 4 vCPUs (AMD EPYC).", "Together these used 24 vCPU-minutes."]}}